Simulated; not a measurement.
{"formula": "NaAg2NiCl6", "space_group": "P1", "property": "relaxed structure and formation energy", "method": {"name": "r²SCAN+U (U = 2.4 eV on Ni)", "program": "dft", "known_error": "On oxides and halides with a U in our tests, it missed measured formation enthalpies by 0.03 eV per atom and volumes by 1% on average. Its competing phases and elements may have used any of our builds. Put on one zero, their energies agreed within 0.13 meV per atom in nine of ten, but about one magnetic run in fifty ended in another state."}, "notes": ["A learned potential took the relaxation's first steps, and DFT finished it. No distortion of lower symmetry was looked for, except any that an order of spins or orbitals brings, so the crystal may be unstable against one.", "The hull is built from a list of measured and predicted phases of these elements, in the same method. Most of those were relaxed by a learned potential and then loosely by DFT, which in a few left the potential's cell as it was.", "The energies of the metals with a U, and of O₂, F₂ and Cl₂, each have a shift that is fitted to measured formation enthalpies.", "A label such as Ag1 counts that element's sites, in the structure's order.", "The formation energy is relative to bcc Na, fcc Ag, Ni's fitted energy and Cl₂'s fitted energy.", "Our list of phases has no other structure of this formula, so none was compared.", "Its gap is called direct or indirect in the zone of the magnetic cell, which is twice as large as the crystal's primitive cell and folds its bands.", "In our tests on five chlorides and bromides, the gap in r²SCAN with a U was up to 1.5 eV too narrow.", "r²SCAN+U can choose the wrong magnetic order, or give one to a crystal that really has none."], "caution": "Some of these results are doubtful; see the notes after them.", "structure": {"cell": {"a": 6.46, "b": 6.47, "c": 7.028, "alpha": 63.62, "beta": 64.89, "gamma": 62.3}, "sites": [["Na", "1a", 0, 0, 0], ["Ag", "1a", 0.1856, 0.187, 0.437], ["Ag", "1a", 0.694, 0.7074, 0.894], ["Ni", "1a", 0.5099, 0.5152, 0.4646], ["Cl", "1a", 0.1344, 0.7666, 0.6738], ["Cl", "1a", 0.3022, 0.5674, 0.2175], ["Cl", "1a", 0.4073, 0.1429, 0.6874], ["Cl", "1a", 0.5898, 0.8846, 0.2072], ["Cl", "1a", 0.7387, 0.4281, 0.7017], ["Cl", "1a", 0.8891, 0.2974, 0.2325]], "relaxed_in": "r²SCAN+U (U = 2.4 eV on Ni)", "before_relaxation": {"source": "a calculated one from the Alexandria database", "space_group": "P1", "cell": {"a": 6.552, "b": 6.578, "c": 7.094, "alpha": 63.32, "beta": 63.6, "gamma": 61.5}, "sites": [["Na", "1a", 0, 0, 0], ["Ag", "1a", 0.1859, 0.1877, 0.431], ["Ag", "1a", 0.6969, 0.7065, 0.8852], ["Ni", "1a", 0.5085, 0.5176, 0.4566], ["Cl", "1a", 0.1349, 0.7608, 0.6675], ["Cl", "1a", 0.3102, 0.572, 0.2111], ["Cl", "1a", 0.4157, 0.1478, 0.6759], ["Cl", "1a", 0.5834, 0.8865, 0.2026], ["Cl", "1a", 0.7363, 0.4382, 0.684], ["Cl", "1a", 0.8859, 0.3099, 0.2227]]}}, "values": {"formation_energy_eV_per_atom": -0.985, "energy_above_hull_meV_per_atom": 40, "band_gap_eV": 0.09, "gap_is_direct": false, "least_direct_gap_eV": 0.17, "density_g_per_cm3": 3.78, "volume_Å3_per_atom": 22.4, "magnetic_order": "antiferromagnetic", "kind_of_order_is_decided_in_this_method": true, "net_moment_μB_per_formula_unit": 0.0, "dimensions_of_bonding": 3, "is_polar": true, "nearest_neighbours_Å": {"Ni–Cl": 2.4, "Ag–Cl": 2.52, "Na–Cl": 2.7}, "neighbours": {"Na": "6 Cl at 2.70 to 2.91 Å [NaCl₆ octahedron, angles 79 to 101°]", "Ag1": "6 Cl at 2.52 to 2.84 Å [AgCl₆ octahedron, uneven bonds, angles 78 to 98°]", "Ag2": "6 Cl at 2.55 to 2.85 Å [AgCl₆ octahedron, uneven bonds, angles 74 to 101°]", "Ni": "6 Cl (2 at 2.40, 2 at 2.44 and 2 at 2.47 Å) [NiCl₆ octahedron, angles 86 to 96°]", "Cl1, Cl2, Cl3, Cl4 and Cl5": "1 Ni at 2.40 to 2.47 Å, 2 Ag at 2.52 to 2.84 Å and 1 Na at 2.70 to 2.91 Å", "Cl6": "1 Ni at 2.47 Å, 2 Ag at 2.53 and 2.85 Å and 1 Na at 2.72 Å"}, "shortest_distances_of_other_pairs_Å": {"Na–Ag": 3.41, "Ag–Ni": 3.46}, "lowest_mixture_of_other_formulas": [{"formula": "NiCl2", "space_group": "R-3m", "share_of_atoms": 0.3, "formation_energy_eV_per_atom": -1.044, "structure_is_from": "the Materials Project"}, {"formula": "Ag3Cl5", "space_group": "C2/m", "share_of_atoms": 0.267, "formation_energy_eV_per_atom": -0.569, "structure_is_by_analogy": true}, {"formula": "Ag3Cl4", "space_group": "P-1", "share_of_atoms": 0.233, "formation_energy_eV_per_atom": -0.613, "structure_is_by_analogy": true}, {"formula": "NaCl", "space_group": "Fm-3m", "share_of_atoms": 0.2, "formation_energy_eV_per_atom": -2.086, "structure_is_from": "the Materials Project"}], "energy_above_that_mixture_meV_per_atom": 40}, "notes_on_the_results": {"notes": ["Through its 6 Cl, Na shares a face with 1 Ag, edges with 3 Ag, and corners with 3 Ag and 6 Ni. Through its 6 Cl, Ag1 shares a face with 1 Na, edges with 3 Ni, and corners with 3 Na and 6 Ag (Ag–Cl–Ag 123 to 140°). Through its 6 Cl, Ag2 shares a face with 1 Ni, edges with 3 Na, and corners with 6 Ag (Ag–Cl–Ag 123 to 140°) and 3 Ni. Through its 6 Cl, Ni shares a face with 1 Ag, edges with 3 Ag, and corners with 6 Na and 3 Ag.", "Occupations of the d shells' natural orbitals, out of 1 for each spin, with U = 2.4 eV on Ni: Ni, majority 1.00 × 5 and minority 1.00 × 3, 0.17, 0.16.", "The electrons with a U may settle in several states, and this is the lowest that a search found in this cell."]}, "run_times": {"relaxation_and_ground_state": ["The learned potential PET-OMat, first guess at the structure, which DFT may not use (10 atoms): 14 s on 4 vCPUs (Intel Xeon).", "r²SCAN+U single point, 3 runs (10 atoms): from 26 s (100 k-points, light settings) to 39 s (48 k-points, spin-polarised) on 4 vCPUs (Intel Xeon), summing to 1.7 min.", "r²SCAN+U single point, 42 runs (spin-polarised): from 7 s (20 atoms, 18 k-points, light settings) to 1.9 min (20 atoms, 240 k-points) on 16 vCPUs (Intel Xeon), summing to 14 min.", "r²SCAN+U search for the lowest filling of the orbitals, 2 runs (12 k-points, spin-polarised, light settings): 40 s (10 atoms) and 64 s (20 atoms) on 4 vCPUs (Intel Xeon).", "r²SCAN+U relaxation (10 atoms, 210 k-points, spin-polarised, 5 steps): 91 s on 16 vCPUs (AMD EPYC).", "r²SCAN+U single point with band energies, 3 runs (20 atoms, 240 k-points, spin-polarised): from 90 s (bands at 30 k-points) to 2.5 min (bands at 177 k-points) on 16 vCPUs (Intel Xeon), summing to 5.9 min.", "Together these used 6.1 vCPU-hours."]}}